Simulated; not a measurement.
{"formula": "ZnTi(BO3)2", "space_group": "P2_1/c", "property": "relaxed structure and formation energy", "method": {"name": "r²SCAN", "program": "dft", "known_error": "On oxides and halides in our tests, it missed measured formation enthalpies by 0.07 eV per atom and volumes by 1% on average. Its competing phases and elements may have used any of our builds. Put on one zero, their energies agreed within 0.13 meV per atom in nine of ten, but about one magnetic run in fifty ended in another state."}, "notes": ["A learned potential took the relaxation's first steps, and DFT finished it. No distortion of lower symmetry was looked for, except any that an order of spins or orbitals brings, so the crystal may be unstable against one.", "The hull is built from a list of measured and predicted phases of these elements, in the same method. Most of those were relaxed by a learned potential and then loosely by DFT, which in a few left the potential's cell as it was.", "In our tests the cohesive energies of 22 transition metals missed by 0.4 eV per atom on average, and a compound carries its elements' errors in proportion.", "A label such as O1 counts that element's sites, in the structure's order.", "Our list of phases has no other structure of this formula, so none was compared.", "In a wide-gap oxide of Ti, V, Nb, Ta, Mo or W, the gap in r²SCAN is typically 0 to 15% below the measured edge of absorption, by our tests."], "structure": {"cell": {"a": 4.433, "b": 5.65, "c": 8.614, "beta": 119.54}, "sites": [["Zn", "2a", 0, 0, 0], ["Ti", "2d", 0.5, 0, 0.5], ["B", "4e", 0.2483, 0.1294, 0.7472], ["O", "4e", 0.0642, 0.6735, 0.904], ["O", "4e", 0.2742, 0.1959, 0.9081], ["O", "4e", 0.4766, 0.5385, 0.7628]], "relaxed_in": "r²SCAN", "before_relaxation": {"source": "a calculated one from the Open Quantum Materials Database", "space_group": "P2_1/c", "cell": {"a": 4.468, "b": 5.617, "c": 8.648, "beta": 119.82}, "sites": [["Zn", "2a", 0, 0, 0], ["Ti", "2d", 0.5, 0, 0.5], ["B", "4e", 0.2504, 0.128, 0.7471], ["O", "4e", 0.0626, 0.6721, 0.9045], ["O", "4e", 0.2758, 0.1921, 0.9085], ["O", "4e", 0.4735, 0.5396, 0.7622]]}}, "values": {"formation_energy_eV_per_atom": -2.574, "energy_above_hull_meV_per_atom": 72, "cohesive_energy_eV_per_atom": 6.13, "band_gap_eV": 3.02, "gap_is_direct": true, "least_direct_gap_eV": 3.02, "density_g_per_cm3": 4.08, "volume_Å3_per_atom": 9.38, "magnetic_order": "none", "dimensions_of_bonding": 3, "is_polar": false, "nearest_neighbours_Å": {"B–O": 1.36, "Ti–O": 1.95, "Zn–O": 2.07}, "neighbours": {"Zn": "6 O (2 at 2.07, 2 at 2.10 and 2 at 2.22 Å) [ZnO₆ octahedron, angles 84 to 96°]", "Ti": "6 O (4 at 1.95 and 2 at 2.01 Å) [TiO₆ octahedron, angles 86 to 94°]", "B": "3 O (1 at 1.36, 1 at 1.38 and 1 at 1.39 Å)", "O1": "1 B at 1.38 Å, 1 Ti at 1.95 Å and 1 Zn at 2.10 Å", "O2": "1 B at 1.39 Å, 1 Ti at 1.95 Å and 1 Zn at 2.07 Å", "O3": "1 B at 1.36 Å, 1 Ti at 2.01 Å and 1 Zn at 2.22 Å"}, "shortest_distances_of_other_pairs_Å": {"Zn–Ti": 3.59}, "lowest_mixture_of_other_formulas": [{"formula": "Zn4B6O13", "space_group": "I-43m", "share_of_atoms": 0.46, "formation_energy_eV_per_atom": -2.308, "structure_is_from": "the Materials Project"}, {"formula": "TiO2", "space_group": "I4_1/amd", "share_of_atoms": 0.3, "formation_energy_eV_per_atom": -3.326, "structure_is_from": "the Materials Project"}, {"formula": "ZnB4O7", "space_group": "Pbca", "share_of_atoms": 0.24, "formation_energy_eV_per_atom": -2.442, "structure_is_from": "the Materials Project"}], "energy_above_that_mixture_meV_per_atom": 72}, "notes_on_the_results": {"notes": ["Through its 6 O, Zn shares corners with 6 Ti and 6 B. Through its 6 O, Ti shares corners with 6 Zn and 6 B. Through its 3 O, B shares corners with 3 Zn and 3 Ti.", "The formation energy is relative to hcp Zn, ω-Ti (lower in r²SCAN than its usual form), α-rhombohedral B and O₂ molecules.", "The TiO₂ in the mixture lies 14 meV per atom below its usual form, which is in space group P4_2/mnm (COD 9001681).", "No moments survive from a start with parallel spins.", "The band gap is direct, at the zone-boundary point k = (0.5, 0, 0). The conduction bands are as low at a point near k = (0.34, 0, −0.11), to within 0.01 eV. Here k is in the reciprocal axes of the conventional cell."]}, "run_times": {"relaxation_and_ground_state": ["The learned potential PET-MAD, first guess at the structure, which DFT may not use (20 atoms): 13 s on 4 vCPUs (AMD EPYC).", "r²SCAN single point (20 atoms, 48 k-points, spin-polarised): 13 s on 4 vCPUs (AMD EPYC).", "r²SCAN single point (20 atoms, 210 k-points): 8 s on 16 vCPUs (AMD EPYC).", "r²SCAN relaxation (20 atoms, 48 k-points, 5 steps): 8 s on 16 vCPUs (AMD EPYC).", "r²SCAN single point with band energies, 2 runs (20 atoms, 48 k-points): 8 s (bands at 51 k-points) and 10 s (bands at 121 k-points) on 16 vCPUs (AMD EPYC).", "r²SCAN single point with band energies (20 atoms, 48 k-points, bands at 10 k-points): 7 s on 4 vCPUs (AMD EPYC).", "Together these used 11 vCPU-minutes."]}}